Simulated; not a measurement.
{"formula": "MgPu2I6", "space_group": "C2/m", "property": "magnetic ordering temperature, exchange couplings and magnons", "method": {"name": "r²SCAN+rVV10 fit to collinear orders' energies, with a classical Monte Carlo", "program": "The DFT code and UppASD 6.0.2", "known_error": "Our tests had too few crystals with such spins to give its error."}, "notes": ["These values belong to the calculated collinear order, which may well not be the real one, and another order would have others.", "The couplings are from the energies of collinear orders, with the relaxed crystal held. 12 runs were made, in cells of up to 18 atoms. The k-meshes have 30 to 60 points.", "The Curie–Weiss temperature is much rougher than an ordering temperature, and can have the wrong sign where couplings compete.", "With the same couplings, quantum spins S would have mean-field and Curie–Weiss temperatures (S + 1)/S times as large as these classical ones.", "The remaining notes are on the crystal's structure and ground state.", "A partly filled 5f shell has several states in r²SCAN, and a calculation can end in one that is up to 0.1 eV per atom above the lowest, with another gap and another ranking of the magnetic orders. In our tests, r²SCAN put plutonium's dihalides, Pu₂Cl₅ and Pu₂Br₅ 50 to 150 meV per atom below mixtures of the metal and the trihalide. That is doubtful, since a study of the phase diagram of Pu and PuCl₃ found no lower chloride (Los Alamos report LADC-5728).", "r²SCAN puts the filled 5f levels of plutonium too high and the empty ones too low, so the real gap may be much wider than r²SCAN's, as it was by 1.5 to 2 eV in our tests of three dioxides.", "r²SCAN+rVV10 can choose the wrong magnetic order, or give one to a crystal that really has none."], "caution": "Some of these results are doubtful; see the notes after them.", "structure": {"cell": {"a": 16.496, "b": 4.175, "c": 10.385, "beta": 108.24}, "sites": [["Mg", "2a", 0, 0, 0], ["Pu", "4i", 0.3205, 0, 0.6419], ["I", "4i", 0.0258, 0, 0.2963], ["I", "4i", 0.3194, 0, 0.3386], ["I", "4i", 0.3705, 0, 0.971]], "relaxed_in": "r²SCAN+rVV10", "starting_structure": "a calculated one from the Alexandria database"}, "values": {"curie_temperature_K": null}, "ground_state": {"method": "r²SCAN+rVV10", "program": "dft", "energy_above_hull_meV_per_atom": 35, "magnetic_order": "ferromagnetic", "kind_of_order_is_decided_in_this_method": false}, "notes_on_the_results": {"notes": ["Because of the f moments of Pu, none of the figures below is given as a value.", "They are fitted to E = −Σ J e·e over pairs of unit vectors, so a positive J favours parallel spins. There are 4 couplings, out to 7.9 Å, which take in those of longer bonds. Of the couplings, 1 is too small to tell from none, and taken as none. The fit has no separate term for one bond within that reach, at 7.00 Å, so its coupling is either missing or taken in by others. The fit misses the energies by 0.44 meV per spin, where those energies span 160 meV per spin. The spins are Pu 6.0 μB, by the orders' net moments. Spin–orbit coupling is left out, and the functional describes the f moments of Pu badly, so what follows may be far from the truth.", "The chief couplings in meV, each with the first atom's number of such neighbours: Pu–Pu +76.7 (2 at 3.76 Å), +42.4 (2 at 4.18 Å), +0.8 (1 at 7.93 Å).", "All of one atom's couplings add up to: Pu +239 meV.", "In the model this order is stable against every small turn, so no spiral, canting or other order lies lower.", "In a classical Monte Carlo (UppASD) it orders at 86 K, against 924 K in mean field. Its couplings of over a twentieth of the strongest join the spins only into chains. The Monte Carlo's figure then rests on what little holds the order together, and on the shape of the sample that was simulated, so it isn't given as a value. Whether and where the real crystal orders would also depend on quantum fluctuations and on the anisotropy, which is left out. The Curie–Weiss temperature is +924 K for these classical spins.", "Magnons, by UppASD's linear spin-wave theory without anisotropy: their band is 120 meV wide, and some spins twist almost freely, at least in one direction, so no stiffness is given for the long waves.", "The remaining notes are on the crystal's structure and ground state.", "The ground state's moments on plutonium are the spins alone, without the orbital moments that spin–orbit coupling brings. The real moments on plutonium, and their order, may be quite different, or they may vanish.", "The magnetic order is undecided, since the lowest states are too close to rank with confidence."]}, "run_times": {"this_property": ["r²SCAN+rVV10 single point, 12 runs (spin-polarised): from 44 s (9 atoms, 60 k-points) to 7.8 min (18 atoms, 30 k-points) on 16 vCPUs, summing to 41 min.", "UppASD, classical Heisenberg Monte Carlo temperature scan with the model's ground state and spin waves (2 spins and 5 couplings per cell, supercells of some thousands of spins): 17 s on 16 vCPUs (AMD EPYC).", "Together these used 11 vCPU-hours."]}}